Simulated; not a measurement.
{"formula": "Pd6Ge2P", "space_group": "P-62m", "property": "relaxed structure and formation energy", "method": {"name": "r²SCAN", "program": "dft", "known_error": "On alloys and other crystals with few anions or none in our tests, it missed measured formation enthalpies by 0.05 eV per atom and volumes by 1.5% on average. Its competing phases and elements may have used any of our builds. Put on one zero, their energies agreed within 0.13 meV per atom in nine of ten, but about one magnetic run in fifty ended in another state."}, "notes": ["A learned potential took the relaxation's first steps, and DFT finished it. No distortion of lower symmetry was looked for, except any that an order of spins or orbitals brings, so the crystal may be unstable against one.", "The hull is built from a list of measured and predicted phases of these elements, in the same method. Most of those were relaxed by a learned potential and then loosely by DFT, which in a few left the potential's cell as it was.", "In our tests the cohesive energies of 22 transition metals missed by 0.4 eV per atom on average, and a compound carries its elements' errors in proportion.", "The states at the Fermi level are averaged over about 0.1 eV.", "A label such as Pd1 counts that element's sites, in the structure's order.", "The formation energy is relative to fcc Pd (ferromagnetic in r²SCAN, unlike the real metal; the moments lower that metal by about 10 meV per Pd atom), diamond Ge and black P (measured enthalpies usually start from red P or else from white P, which lies higher).", "Our list of phases has no other structure of this formula, so none was compared."], "structure": {"cell": {"a": 6.633, "c": 3.468}, "sites": [["Pd", "3f", 0.2579, 0, 0], ["Pd", "3g", 0.6067, 0, 0.5], ["Ge", "2c", "1/3", "2/3", 0], ["P", "1b", 0, 0, 0.5]], "relaxed_in": "r²SCAN", "before_relaxation": {"source": "a calculated one from the Alexandria database", "space_group": "P-62m", "cell": {"a": 6.648, "c": 3.537}, "sites": [["Pd", "3f", 0.2574, 0, 0], ["Pd", "3g", 0.6077, 0, 0.5], ["Ge", "2c", "1/3", "2/3", 0], ["P", "1b", 0, 0, 0.5]]}}, "values": {"formation_energy_eV_per_atom": -0.522, "energy_above_hull_meV_per_atom": 0, "cohesive_energy_eV_per_atom": 4.49, "band_gap_eV": 0.0, "states_at_fermi_level_per_eV_per_atom": 0.17, "unenhanced_sommerfeld_coefficient_mJ_per_K2_per_mol_of_atoms": 0.4, "density_g_per_cm3": 10.24, "volume_Å3_per_atom": 14.68, "magnetic_order": "none", "dimensions_of_bonding": 3, "is_polar": false, "nearest_neighbours_Å": {"Pd–P": 2.44, "Pd–Ge": 2.5}, "neighbours": {"Pd1": "2 P at 2.44 Å, 2 Ge at 2.50 Å and 8 Pd (4 at 2.88, 2 at 2.89 and 2 at 2.96 Å)", "Pd2": "1 P at 2.61 Å, 4 Ge at 2.68 Å and 6 Pd (4 at 2.88 and 2 at 2.89 Å)", "Ge": "9 Pd (3 at 2.50 and 6 at 2.68 Å)", "P": "9 Pd (6 at 2.44 and 3 at 2.61 Å) [PPd₉ tricapped trigonal prism]"}, "shortest_distances_of_other_pairs_Å": {"Ge–Ge": 3.47}, "lowest_mixture_of_other_formulas": [{"formula": "Pd2Ge", "space_group": "P-62m", "share_of_atoms": 0.667, "formation_energy_eV_per_atom": -0.522, "structure_is_from": "the Materials Project"}, {"formula": "Pd3P", "space_group": "Pnma", "share_of_atoms": 0.267, "formation_energy_eV_per_atom": -0.509, "structure_is_from": "the Materials Project"}, {"formula": "PdP2", "space_group": "C2/c", "share_of_atoms": 0.067, "formation_energy_eV_per_atom": -0.497, "structure_is_from": "the Materials Project"}], "energy_above_that_mixture_meV_per_atom": -5}, "notes_on_the_results": {"notes": ["The relaxed crystal is itself among the listed phases, one built by analogy with a form of Ni₆Ge₂P.", "No lower state came from starting with parallel spins."]}, "run_times": {"relaxation_and_ground_state": ["The learned potential PET-MAD, first guess at the structure, which DFT may not use (9 atoms): 9 s on 4 vCPUs (Intel Xeon).", "r²SCAN single point, 5 runs (9 atoms): from 9 s (270 k-points, light settings) to 20 s (896 k-points) on 4 vCPUs (AMD EPYC), summing to 74 s.", "r²SCAN relaxation (9 atoms, 396 k-points, 5 steps): 28 s on 4 vCPUs (AMD EPYC).", "r²SCAN single point with band energies (9 atoms, 396 k-points, bands at 158 k-points): 39 s on 4 vCPUs (AMD EPYC).", "Together these used 10 vCPU-minutes."]}}